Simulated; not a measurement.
{"material": "KNbO₃/LaScO₃ on KNbO₃(001)", "family": "junctions of perovskite oxides", "design": {"substrate": "KNbO3", "face": "001", "first": "KNbO3", "second": "LaScO3"}, "junction": "KNbO₃/LaScO₃ on KNbO₃(001)", "structure": "perovskite", "substrate": "KNbO₃", "face": "(001)", "method": {"program": "dft", "version": "0.2.0 for most permittivities and relaxations of superlattices", "settings": "PAW at 520 eV. Each layer is relaxed in r²SCAN as a strained bulk crystal. Its band edges are those of a dielectric-dependent hybrid, which is PBE0 with its share of exact exchange set once to the inverse of the layer's electronic permittivity in r²SCAN. r²SCAN adds the shifts from a finer k-mesh and from spin–orbit coupling. The potentials at the atoms of an r²SCAN superlattice line up the two layers, whose middles are held while the interfaces relax, and the barriers are the mean of its two interfaces'."}, "check_against_measurements": {"summary": "The barrier for holes was compared with five measured junctions (Schafranek et al., 2011; Treske et al., 2015; Baniecki et al., 2017; Kim et al., 2019; Hoffmann et al., 2026), which are too few for a verdict. Two of the five are photoemission values that their authors think 0.3 and 0.4 eV too small, and two more junctions were left out since laboratories disagree. Its mean error was 0.58 eV in a value, more than the measured values' mean size of 0.34 eV, and 0.43 eV in a change between two junctions, which beats predicting no change (0.73 eV) only through one of the five. Two barriers calculated as 1.1 eV were measured as 0.16 and 0.30 eV, and one calculated as −0.54 eV as 0.15 eV. HSE06, which hadn't been chosen beforehand, did better on the same five, with 0.37 eV in a value and 0.16 eV in a change. The barrier for electrons did worse than predicting no change, with a mean error of 1.2 eV on six junctions, whose values were derived from valence offsets and gaps, or from tunnelling fits that their authors call underestimates (Kim et al., 2017 and 2019; Cho et al., 2021). Alloys and the gaps are unchecked.", "properties": {"barrier for holes": {"bar": "missed, with too few cases, an error in a change of 0.43 eV, against a bar of 0.35 and 0.73 for predicting no change, and an error in a value of 0.58 eV, against a bar of 0.17", "least_change_taken_as_resolved": "0.75 eV"}}, "failed": {"barrier for electrons": "an error in a change of 0.83 eV, against a bar of 0.13 and 0.27 for predicting no change"}}, "warnings": "An alloy is one small ordered cell, the interfaces are undoped, and the atoms don't vibrate. Whether a layer could be grown, or would relax its strain, separate or take another structure, is untested. Each bulk layer keeps a centre of inversion, so a ferroelectric is calculated unpolarised. The superlattice's free planes can polarise. In five junctions with a titanate, barring their moves in the plane changed the r²SCAN line-up by up to 0.05 eV. Relaxed in the DFT code's r²SCAN, eleven alloys' lattice constants lay from 0.1% below to 0.8% above the interpolated ones, so an alloy's strains can be out by that much. Two B cations in equal amounts are in rock-salt order, whose gap may be far from a random alloy's. The layers share an AO plane at one interface and a BO₂ plane at the other, and the barriers are the mean of the two. Those planes leave no charge even where the cations' valences differ, so any electron gas is left out.", "definitions": "The barrier for electrons is the second layer's conduction edge less the first's, and that for holes is the first's valence edge less the second's. Of the four methods, the last is the result, and the only one that the check against measurements speaks of. The substrate only sets the lattice in the plane. Strain is positive under tension, against a lattice that in an alloy is interpolated linearly between calculated ones.", "barriers_from_the_first_layer_into_the_second_eV": {"r²SCAN": {"electrons": 2.664, "holes": -0.135}, "HSE06": {"electrons": 3.116, "holes": -0.133}, "dielectric-dependent hybrid": {"electrons": 3.159, "holes": 0.105}, "that hybrid with spin–orbit coupling": {"electrons": 3.205, "holes": 0.103}}, "calculated_alignment": "straddling (type I)", "layers": [{"material": "KNbO₃", "is_an_ordered_model_of_an_alloy": false, "strains_along_the_cell_vectors_in_the_plane_percent": [0.0, 0.0], "principal_strains_in_the_plane_percent": [0.0, 0.0], "strain_along_the_growth_percent": 0.0, "mean_bonds_A": {"Nb–O": 1.998}, "mean_B_O_B_angles_degrees": {"in the plane": 180.0, "across the plane": 180.0}, "electronic_permittivity_r2scan": 5.73, "share_of_exact_exchange": 0.174, "orbitals_of_the_edges_r2scan": {"valence": {"O 2p": 1.0}, "conduction": {"Nb 4d": 1.0}}, "gap_eV": {"r²SCAN": 1.947, "HSE06": 2.828, "dielectric-dependent hybrid": 2.934, "that hybrid with spin–orbit coupling": 2.889}, "structure_before_relaxing_A": {"symbols": ["O", "O", "O", "O", "O", "O", "O", "O", "O", "O", "O", "O", "Nb", "Nb", "Nb", "Nb", "K", "K", "K", "K"], "cell": [[5.652, 0.0, 0.0], [0.0, 5.652, 0.0], [0.0, 0.0, 7.992]], "positions": [[1.2717, 1.5543, -0.199828], [4.0977, 1.2717, 0.199828], [1.5543, 4.3803, -0.199828], [4.3803, 4.0977, 0.199828], [0.28256, 0.0, 1.998], [2.54344, 2.826, 1.998], [1.2717, 1.5543, 4.195828], [4.0977, 1.2717, 3.796172], [1.5543, 4.3803, 4.195828], [4.3803, 4.0977, 3.796172], [-0.28256, 0.0, 5.994], [3.10856, 2.826, 5.994], [0.0, 0.0, 0.0], [2.826, 2.826, 0.0], [0.0, 0.0, 3.996], [2.826, 2.826, 3.996], [2.826, 0.0, 1.998], [0.0, 2.826, 1.998], [2.826, 0.0, 5.994], [0.0, 2.826, 5.994]]}, "structure_after_relaxing_A": {"symbols": ["O", "O", "O", "O", "O", "O", "O", "O", "O", "O", "O", "O", "Nb", "Nb", "Nb", "Nb", "K", "K", "K", "K"], "cell": [[5.652, 0.0, 0.0], [0.0, 5.652, 0.0], [0.0, 0.0, 7.992261]], "positions": [[1.413109, 1.412932, 7.992041], [4.239109, 1.413068, 0.00022], [1.412891, 4.238932, 7.992041], [4.238891, 4.239068, 0.00022], [-0.000508, -0.000347, 1.998065], [2.826508, 2.825653, 1.998065], [1.413109, 1.412932, 3.99635], [4.239109, 1.413068, 3.99591], [1.412891, 4.238932, 3.99635], [4.238891, 4.239068, 3.99591], [5.652508, 0.000347, 5.994196], [2.825492, 2.826347, 5.994196], [0.0, -0.0, 0.0], [2.826, 2.826, 0.0], [0.0, -0.0, 3.99613], [2.826, 2.826, 3.99613], [2.825328, -0.000307, 1.998065], [0.000672, 2.825693, 1.998065], [2.826672, 0.000307, 5.994196], [-0.000672, 2.826307, 5.994196]]}}, {"material": "LaScO₃", "is_an_ordered_model_of_an_alloy": false, "strains_along_the_cell_vectors_in_the_plane_percent": [-1.41, -1.41], "principal_strains_in_the_plane_percent": [-1.41, -1.41], "strain_along_the_growth_percent": 1.09, "mean_bonds_A": {"Sc–O": 2.091}, "mean_B_O_B_angles_degrees": {"in the plane": 148.7, "across the plane": 149.5}, "electronic_permittivity_r2scan": 4.65, "share_of_exact_exchange": 0.215, "orbitals_of_the_edges_r2scan": {"valence": {"O 2p": 0.959, "La 5p": 0.011, "La 5d": 0.019, "La 4f": 0.006}, "conduction": {"O 2p": 0.025, "Sc 3d": 0.631, "La 5d": 0.106, "La 4f": 0.237}}, "gap_eV": {"r²SCAN": 4.476, "HSE06": 5.811, "dielectric-dependent hybrid": 6.198, "that hybrid with spin–orbit coupling": 6.197}, "structure_before_relaxing_A": {"symbols": ["O", "O", "O", "O", "O", "O", "O", "O", "O", "O", "O", "O", "Sc", "Sc", "Sc", "Sc", "La", "La", "La", "La"], "cell": [[5.652, 0.0, 0.0], [0.0, 5.652, 0.0], [0.0, 0.0, 8.176511]], "positions": [[1.2717, 1.5543, -0.20443], [4.0977, 1.2717, 0.20443], [1.5543, 4.3803, -0.20443], [4.3803, 4.0977, 0.20443], [0.282576, 0.0, 2.044128], [2.543424, 2.826, 2.044128], [1.2717, 1.5543, 4.292686], [4.0977, 1.2717, 3.883826], [1.5543, 4.3803, 4.292686], [4.3803, 4.0977, 3.883826], [-0.282576, 0.0, 6.132384], [3.108576, 2.826, 6.132384], [0.0, 0.0, 0.0], [2.826, 2.826, 0.0], [0.0, 0.0, 4.088256], [2.826, 2.826, 4.088256], [2.826, 0.0, 2.044128], [0.0, 2.826, 2.044128], [2.826, 0.0, 6.132384], [0.0, 2.826, 6.132384]]}, "structure_after_relaxing_A": {"symbols": ["O", "O", "O", "O", "O", "O", "O", "O", "O", "O", "O", "O", "Sc", "Sc", "Sc", "Sc", "La", "La", "La", "La"], "cell": [[5.652, 0.0, 0.0], [0.0, 5.652, 0.0], [0.0, 0.0, 8.195259]], "positions": [[1.158103, 1.67205, 7.769536], [3.984103, 1.15395, 0.425723], [1.667897, 4.49805, 7.769536], [4.493897, 3.97995, 0.425723], [0.537649, 0.154077, 2.048815], [2.288351, 2.980077, 2.048815], [1.158103, 1.67205, 4.523353], [3.984103, 1.15395, 3.671907], [1.667897, 4.49805, 4.523353], [4.493897, 3.97995, 3.671907], [5.114351, -0.154077, 6.146444], [3.363649, 2.671923, 6.146444], [-0.0, 0.0, -0.0], [2.826, 2.826, -0.0], [0.0, 0.0, 4.09763], [2.826, 2.826, 4.09763], [2.88535, -0.21777, 2.048815], [-0.05935, 2.60823, 2.048815], [2.76665, 0.21777, 6.146444], [0.05935, 3.04377, 6.146444]]}}], "superlattice": {"thicknesses_A": {"KNbO₃": 22.0, "LaScO₃": 26.6}, "atoms_held": [1, 3, 6, 8, 11, 14, 17, 20, 23, 26, 29, 31, 34, 36, 39, 42, 45, 48, 51, 53, 56, 59, 63, 66, 70, 73, 76, 79, 82, 85, 89, 92, 95, 98, 102, 105, 108, 111, 115, 118], "structure_before_relaxing_A": {"symbols": ["O", "O", "O", "O", "O", "O", "O", "O", "O", "O", "O", "O", "O", "O", "O", "O", "O", "O", "O", "O", "O", "O", "O", "O", "O", "O", "O", "O", "O", "O", "O", "O", "O", "Nb", "Nb", "Nb", "Nb", "Nb", "Nb", "Nb", "Nb", "Nb", "Nb", "Nb", "K", "K", "K", "K", "K", "K", "K", "K", "K", "K", "K", "O", "O", "O", "O", "O", "O", "O", "O", "O", "O", "O", "O", "O", "O", "O", "O", "O", "O", "O", "O", "O", "O", "O", "O", "O", "O", "O", "O", "O", "O", "O", "O", "O", "O", "O", "O", "O", "O", "O", "Sc", "Sc", "Sc", "Sc", "Sc", "Sc", "Sc", "Sc", "Sc", "Sc", "Sc", "Sc", "Sc", "La", "La", "La", "La", "La", "La", "La", "La", "La", "La", "La", "La", "La"], "cell": [[5.652, 0.0, 0.0], [0.0, 5.652, 0.0], [0.0, 0.0, 48.61331]], "positions": [[1.413109, 1.412932, 48.61309], [1.413109, 1.412932, 7.992041], [1.413109, 1.412932, 15.984302], [4.239109, 1.413068, 7.992481], [4.239109, 1.413068, 15.984742], [1.412891, 4.238932, 48.61309], [1.412891, 4.238932, 7.992041], [1.412891, 4.238932, 15.984302], [4.238891, 4.239068, 7.992481], [4.238891, 4.239068, 15.984742], [5.651492, 5.651653, 1.998065], [5.651492, 5.651653, 9.990326], [5.651492, 5.651653, 17.982587], [2.826508, 2.825653, 1.998065], [2.826508, 2.825653, 9.990326], [2.826508, 2.825653, 17.982587], [1.413109, 1.412932, 3.99635], [1.413109, 1.412932, 11.988611], [1.413109, 1.412932, 19.980872], [4.239109, 1.413068, 3.99591], [4.239109, 1.413068, 11.988171], [4.239109, 1.413068, 19.980432], [1.412891, 4.238932, 3.99635], [1.412891, 4.238932, 11.988611], [1.412891, 4.238932, 19.980872], [4.238891, 4.239068, 3.99591], [4.238891, 4.239068, 11.988171], [4.238891, 4.239068, 19.980432], [0.000508, 0.000347, 5.994196], [0.000508, 0.000347, 13.986457], [2.825492, 2.826347, 5.994196], [2.825492, 2.826347, 13.986457], [2.825492, 2.826347, 21.978718], [-0.0, -0.0, 0.0], [-0.0, -0.0, 7.992261], [-0.0, -0.0, 15.984522], [2.826, 2.826, 7.992261], [2.826, 2.826, 15.984522], [-0.0, -0.0, 3.99613], [-0.0, -0.0, 11.988391], [-0.0, -0.0, 19.980652], [2.826, 2.826, 3.99613], [2.826, 2.826, 11.988391], [2.826, 2.826, 19.980652], [2.825328, 5.651693, 1.998065], [2.825328, 5.651693, 9.990326], [2.825328, 5.651693, 17.982587], [0.000672, 2.825693, 1.998065], [0.000672, 2.825693, 9.990326], [0.000672, 2.825693, 17.982587], [2.826672, 0.000307, 5.994196], [2.826672, 0.000307, 13.986457], [5.651328, 2.826307, 5.994196], [5.651328, 2.826307, 13.986457], [5.651328, 2.826307, 21.978718], [1.158103, 1.67205, 23.601809], [1.158103, 1.67205, 31.797068], [1.158103, 1.67205, 39.992327], [3.984103, 1.15395, 24.453255], [3.984103, 1.15395, 32.648514], [3.984103, 1.15395, 40.843773], [3.984103, 1.15395, 0.425723], [1.667897, 4.49805, 23.601809], [1.667897, 4.49805, 31.797068], [1.667897, 4.49805, 39.992327], [4.493897, 3.97995, 24.453255], [4.493897, 3.97995, 32.648514], [4.493897, 3.97995, 40.843773], [4.493897, 3.97995, 0.425723], [0.537649, 0.154077, 26.076347], [0.537649, 0.154077, 34.271606], [0.537649, 0.154077, 42.466865], [2.288351, 2.980077, 26.076347], [2.288351, 2.980077, 34.271606], [2.288351, 2.980077, 42.466865], [1.158103, 1.67205, 28.550885], [1.158103, 1.67205, 36.746144], [1.158103, 1.67205, 44.941403], [3.984103, 1.15395, 27.699439], [3.984103, 1.15395, 35.894698], [3.984103, 1.15395, 44.089957], [1.667897, 4.49805, 28.550885], [1.667897, 4.49805, 36.746144], [1.667897, 4.49805, 44.941403], [4.493897, 3.97995, 27.699439], [4.493897, 3.97995, 35.894698], [4.493897, 3.97995, 44.089957], [5.114351, 5.497923, 21.978717], [5.114351, 5.497923, 30.173976], [5.114351, 5.497923, 38.369235], [5.114351, 5.497923, 46.564494], [3.363649, 2.671923, 30.173976], [3.363649, 2.671923, 38.369235], [3.363649, 2.671923, 46.564494], [-0.0, -0.0, 24.027532], [-0.0, -0.0, 32.222791], [-0.0, -0.0, 40.41805], [2.826, 2.826, 24.027532], [2.826, 2.826, 32.222791], [2.826, 2.826, 40.41805], [2.826, 2.826, -0.0], [-0.0, -0.0, 28.125162], [-0.0, -0.0, 36.320421], [-0.0, -0.0, 44.51568], [2.826, 2.826, 28.125162], [2.826, 2.826, 36.320421], [2.826, 2.826, 44.51568], [2.88535, 5.43423, 26.076347], [2.88535, 5.43423, 34.271606], [2.88535, 5.43423, 42.466865], [5.59265, 2.60823, 26.076347], [5.59265, 2.60823, 34.271606], [5.59265, 2.60823, 42.466865], [2.76665, 0.21777, 21.978717], [2.76665, 0.21777, 30.173976], [2.76665, 0.21777, 38.369235], [2.76665, 0.21777, 46.564494], [0.05935, 3.04377, 30.173976], [0.05935, 3.04377, 38.369235], [0.05935, 3.04377, 46.564494]]}, "structure_after_relaxing_A": {"symbols": ["O", "O", "O", "O", "O", "O", "O", "O", "O", "O", "O", "O", "O", "O", "O", "O", "O", "O", "O", "O", "O", "O", "O", "O", "O", "O", "O", "O", "O", "O", "O", "O", "O", "Nb", "Nb", "Nb", "Nb", "Nb", "Nb", "Nb", "Nb", "Nb", "Nb", "Nb", "K", "K", "K", "K", "K", "K", "K", "K", "K", "K", "K", "O", "O", "O", "O", "O", "O", "O", "O", "O", "O", "O", "O", "O", "O", "O", "O", "O", "O", "O", "O", "O", "O", "O", "O", "O", "O", "O", "O", "O", "O", "O", "O", "O", "O", "O", "O", "O", "O", "O", "Sc", "Sc", "Sc", "Sc", "Sc", "Sc", "Sc", "Sc", "Sc", "Sc", "Sc", "Sc", "Sc", "La", "La", "La", "La", "La", "La", "La", "La", "La", "La", "La", "La", "La"], "cell": [[5.652, 0.0, 0.0], [0.0, 5.652, 0.0], [0.0, 0.0, 48.61331]], "positions": [[1.274915, 1.472797, 48.162929], [1.413109, 1.412932, 7.992041], [1.371552, 1.41578, 15.964722], [4.239109, 1.413068, 7.992481], [4.200661, 1.418728, 16.005779], [1.47376, 4.393584, 48.154654], [1.412891, 4.238932, 7.992041], [1.373119, 4.240583, 15.96477], [4.238891, 4.239068, 7.992481], [4.196135, 4.241303, 16.008093], [5.78847, 5.66367, 1.942442], [5.651492, 5.651653, 9.990326], [5.699111, 5.645029, 17.984005], [2.70714, 2.832818, 2.065442], [2.826508, 2.825653, 9.990326], [2.728689, 2.815484, 17.978119], [1.382078, 1.401923, 4.038844], [1.413109, 1.412932, 11.988611], [1.42702, 1.370381, 20.141913], [4.224571, 1.407345, 3.958909], [4.239109, 1.413068, 11.988171], [4.20067, 1.37015, 19.874314], [1.376291, 4.247072, 4.037436], [1.412891, 4.238932, 11.988611], [1.471167, 4.291674, 20.140808], [4.222621, 4.249695, 3.959415], [4.238891, 4.239068, 11.988171], [4.252815, 4.21556, 19.878382], [-0.025858, 0.000961, 5.994063], [0.000508, 0.000347, 13.986457], [2.827661, 2.826989, 6.015569], [2.825492, 2.826347, 13.986457], [3.043872, 2.729004, 21.886367], [-0.049773, 0.024068, 0.030691], [0.0, 0.0, 7.992261], [0.11587, 0.004755, 15.9819], [2.826, 2.826, 7.992261], [2.931375, 2.830917, 15.98366], [0.125587, -5e-05, 4.045853], [0.0, 0.0, 11.988391], [-0.033346, 0.125731, 19.992435], [2.944661, 2.82592, 3.952325], [2.826, 2.826, 11.988391], [2.845884, 2.968967, 19.985424], [2.868821, 5.645817, 2.009513], [2.825328, 5.651693, 9.990326], [2.839442, 5.687309, 17.953756], [0.017233, 2.822834, 2.008243], [0.000672, 2.825693, 9.990326], [0.02258, 2.858135, 17.966498], [2.859821, 0.000249, 6.008066], [2.826672, 0.000307, 13.986457], [5.67619, 2.826356, 6.010664], [5.651328, 2.826307, 13.986457], [5.678978, 2.924934, 22.057706], [1.318741, 1.541081, 23.767387], [1.158103, 1.67205, 31.797068], [1.156513, 1.672108, 39.992107], [4.040983, 1.147437, 24.308039], [3.984103, 1.15395, 32.648514], [3.982502, 1.155117, 40.843223], [4.173475, 1.273733, -0.001154], [1.798168, 4.554748, 23.713986], [1.667897, 4.49805, 31.797068], [1.666265, 4.498982, 39.991072], [4.493306, 4.005049, 24.503878], [4.493897, 3.97995, 32.648514], [4.491209, 3.981421, 40.844697], [4.413337, 4.152931, 0.000405], [0.525566, 0.12266, 26.097614], [0.537649, 0.154077, 34.271606], [0.526008, 0.152462, 42.451689], [2.316235, 2.978783, 26.091082], [2.288351, 2.980077, 34.271606], [2.290815, 2.979819, 42.449415], [1.172878, 1.668956, 28.549975], [1.158103, 1.67205, 36.746144], [1.109966, 1.706926, 44.883593], [3.999462, 1.157195, 27.68279], [3.984103, 1.15395, 35.894698], [3.948134, 1.116897, 44.121334], [1.679243, 4.4953, 28.559774], [1.667897, 4.49805, 36.746144], [1.705975, 4.538316, 44.879306], [4.517209, 3.966965, 27.713209], [4.493897, 3.97995, 35.894698], [4.522876, 3.942742, 44.132295], [5.326815, 5.622348, 21.904306], [5.116234, 5.499878, 30.178011], [5.114351, 5.497923, 38.369235], [5.21419, 5.558027, 46.530168], [3.371556, 2.668344, 30.178804], [3.363649, 2.671923, 38.369235], [3.261264, 2.708535, 46.516341], [0.071791, -0.043381, 24.063402], [0.0, 0.0, 32.222791], [-0.004968, 5e-06, 40.407358], [2.823333, 2.830291, 24.072597], [2.826, 2.826, 32.222791], [2.826606, 2.825908, 40.408019], [2.826264, 2.864969, -0.020226], [0.007255, -0.004406, 28.130144], [0.0, 0.0, 36.320421], [0.015214, -0.007665, 44.486776], [2.845337, 2.830824, 28.132351], [2.826, 2.826, 36.320421], [2.799049, 2.819395, 44.492138], [2.902516, 5.453493, 26.044713], [2.88535, 5.43423, 34.271606], [2.876488, 5.429034, 42.45822], [5.619882, 2.604873, 26.070733], [5.59265, 2.60823, 34.271606], [5.592646, 2.603129, 42.461555], [2.803798, 0.23156, 22.156941], [2.769096, 0.218275, 30.173811], [2.76665, 0.21777, 38.369235], [2.801832, 0.176952, 46.536368], [0.067145, 3.043717, 30.166013], [0.05935, 3.04377, 38.369235], [-0.015489, 2.987539, 46.546355]]}}, "run_times": ["r²SCAN relaxation of a strained layer in the DFT code, 4 runs (20 atoms): 16 to 48 s each on 16 vCPUs (AMD EPYC, Intel Xeon).", "r²SCAN bands and permittivity of a strained layer in the DFT code, 2 runs (20 atoms): 78 to 100 s each on 16 vCPUs (Intel Xeon).", "r²SCAN, HSE06, dielectric-dependent hybrid and spin–orbit levels of a strained layer in the DFT code, 2 runs (20 atoms): 92 to 157 s each on 16 vCPUs (AMD EPYC).", "r²SCAN relaxation of the superlattice (120 atoms): 252 s on 16 vCPUs (AMD EPYC)."]}